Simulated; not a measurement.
{"formula": "TlI", "space_group": "Pm-3m", "property": "relaxed structure and ground state", "method": {"name": "vdW-DF3-opt2", "program": "VASP 6.6.1", "in_general": "The crystal is relaxed with density functional theory in VASP, a plane-wave PAW code, using vdW-DF3-opt2, a nonlocal van der Waals functional, with spin. DFT starts from a learned potential's guess (PET-MAD or PET-OMat) where that lies near the starting structure, and from the starting structure too where the guess goes far. A few collinear magnetic orders are tried wherever a moment survives, and the relaxation keeps the starting symmetry unless such an order lowers it. All this is at 0 K, for perfectly ordered crystals, without zero-point energy, spin–orbit coupling or a Hubbard U. VASP gives the energies, forces and stresses, and our own optimiser moves the atoms and the cell, with the stress corrected for the finite cutoff.", "caveats": ["Spin–orbit coupling, which is left out, may narrow this gap. In our tests on 202 insulators with thallium, pooled over methods from PBE and r²SCAN to hybrids and G₀W₀, it took 0.15 eV off the gap in the median, and up to 1.0."]}, "structure": {"cell": {"a": 4.188}, "sites": [["Tl", "1a", 0, 0, 0], ["I", "1b", 0.5, 0.5, 0.5]], "relaxed_in": "vdW-DF3-opt2", "starting_structure": "a calculated one from the Materials Project", "before_relaxation": {"space_group": "Pm-3m", "cell": {"a": 4.238}, "sites": [["Tl", "1a", 0, 0, 0], ["I", "1b", 0.5, 0.5, 0.5]]}}, "values": {"volume_Å3_per_atom": 36.71, "density_g_per_cm3": 7.49, "formation_energy_eV_per_atom": -0.624, "band_gap_eV": 1.52, "least_direct_gap_eV": 1.91, "magnetic_order": "none"}, "notes_on_the_results": {"notes": ["Relaxed TlI: space group Pm-3m, 2 atoms in the primitive cell, 36.71 Å³ per atom, 7.49 g/cm³", "Neighbours: Tl has 8 I at 3.63 Å [TlI₈ cube]. I has 8 Tl at 3.63 Å.", "Formation energy: −0.624 eV per atom, from hcp Tl (space group P6_3/mmc) and solid I₂ (space group Cmce).", "Magnetism: no moments survive from a start with parallel spins.", "Band gap (vdW-DF3-opt2): 1.52 eV, indirect, from a point near k = (0.17, 0.17, 0.17) to R. The least direct gap is 1.91 eV, at X. Spin–orbit coupling, which is left out, may narrow this gap. In our tests on 202 insulators with thallium, pooled over methods from PBE and r²SCAN to hybrids and G₀W₀, it took 0.15 eV off the gap in the median, and up to 1.0. Here k is in the reciprocal axes of the conventional cell."]}, "run_times": {"this_calculation": ["VASP, vdW-DF3-opt2 single point (2 atoms, 54 k-points, spin-polarised, light settings): 14 s on 16 vCPUs (Intel Xeon).", "The learned potential PET-OMat, finite-difference Hessian to precondition DFT's relaxation, 2 runs (2 atoms): 8 s each on 4 vCPUs (AMD EPYC).", "VASP, vdW-DF3-opt2 relaxation, 2 runs (2 atoms): 32 s (54 k-points, 4 steps) and 32 s (256 k-points, 3 steps) on 16 vCPUs.", "VASP, vdW-DF3-opt2 single point with band energies (2 atoms, 128 k-points, bands at 95 k-points): 25 s on 16 vCPUs (AMD EPYC).", "Together these used 29 vCPU-minutes."]}}